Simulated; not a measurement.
{"material": "amorphous SiO₂/largely crystalline HfO₂ with an oxide layer of 50% Dy and 50% La", "family": "dipole layers between amorphous silica and largely crystalline hafnia", "design": {"dopant": "La", "codopant": "Dy", "share": 50}, "added_cations_1e14_per_cm2": {"Dy": 3.63, "La": 3.63}, "method": "Learned potentials made this structure. NEP89 quenched the two films, and PET-MAD relaxed them, and then, with every mass set to 25 u, melted the middle of the stack at 5000 K, held it at 3200 K for 4.5 ps, cooled it to 1400 K in 9 ps and then to 100 K, and relaxed it. r²SCAN in our DFT code at 500 eV (PAW, Γ point, dipole correction) then relaxed it for up to 12 steps, towards 0.12 eV/Å. Atoms tagged 0 stayed where the potentials put them, and those tagged 2 moved as one body. The undoped stacks' and crystalline oxides' values were calculated beforehand in our DFT code, with the same PAW files. A threshold shift is the vacuum step of a blank, which is the same stack with a layer of HfO₂, less this stack's. The learned potential is poor for open 4f shells, so it melted Y in place of Dy, and only the DFT relaxation tells the two apart. There Dy is trivalent, with its 4f electrons held in the core, so their levels are left out of the gap.", "check_against_measurements": "This method missed its check: for six elements, differences between mean shifts were 0.32 V off, where 0.25 was allowed and predicting no change gives 0.44. That supports a large change's direction, and not its size. The other quantities are unchecked. Measured with Dy alone, in other stacks: about −0.25 V from a 1 nm cap, of which an unknown share reached the interface (Van Elshocht et al., Journal of Vacuum Science and Technology B 27, 209, 2009).", "limits": "There is no silicon channel, gate metal or fixed charge, and the layer was put at the interface by hand. The potentials have no explicit long-range electrostatics. PET-MAD's energies favour large dipoles more than r²SCAN's do, so it probably exaggerates differences between layers. The slab's free faces can set its gap. The melt's height is fixed by an assumed volume for each oxide, which the added thickness mostly repeats.", "note": "This is one small glass. Its step scatters from glass to glass by 0.6 to 1.2 V, depending on the layer, so only the mean of many is a prediction. A state's shares are as our DFT code divides it among the atoms, and another division would give other shares.", "caution": "Some of these results are doubtful; see the notes after them.", "zero_of_the_shifts": "The blank only adds HfO₂ to HfO₂, which should shift nothing, yet its vacuum step lies 0.26 ± 0.05 V from that of the stack with no layer, for an unknown cause. So the zero of these shifts is unsure by about that much, and those from the blank were mostly more negative than the measured ones.", "threshold_shift_of_all_cells_V": {"mean": -0.479, "standard_error": 0.073, "cells": 128, "mean_from_the_stack_with_no_layer": -0.215}, "r2SCAN": {"vacuum_step_hafnia_less_silica_eV": -0.203, "slab_gap_eV": 3.955, "highest_filled_state_shares": {"O": 0.94, "Si": 0.0, "Hf": 0.05, "La": 0.0, "Dy": 0.01}, "lowest_empty_state_shares": {"O": 0.27, "Si": 0.03, "Hf": 0.09, "La": 0.61, "Dy": 0.01}, "threshold_shift_V": -0.804, "largest_force_left_eV_per_angstrom": 0.256, "dopants": {"Dy": {"effective_coordination_number": 5.49, "oxygen_bond_angstrom": 2.28, "share_of_its_oxygens_on_Si": 0.19, "share_of_its_oxygens_on_Hf": 0.81}, "La": {"effective_coordination_number": 4.56, "oxygen_bond_angstrom": 2.409, "share_of_its_oxygens_on_Si": 0.5, "share_of_its_oxygens_on_Hf": 0.5}}, "Si_O_Si_bridges": 45, "oxygens_on_one_Si": 7, "O_O_bonds": 0}, "structure_from_the_learned_potentials": {"cell_angstrom": [10.5, 10.5, 29.0], "elements": "O Si O Si O O O O O O Si O Si O O O O Si O Si O O O Si O O Si O O O O Si Si Si O O Si O Si O O O O O O O Si Si Si O Si O Si Si O Si O O O O Si O Si Si O O O O O O Si O O Hf O O Hf Hf Hf Hf O Hf O O Hf O Hf Hf Hf Hf O Hf O O O Hf O O Hf Hf O O O O O O O O O O O Hf Hf O O O O O Hf O Hf Hf O Hf Hf O O O Hf O O O O O O O Hf O O O O O O O O La O O O O Dy O O O O Dy O La Dy La Dy O O La", "tags": "01110011101001001010010001100110000011100011000111010000011110111111101121121222211212222111122112211222212212121121222121121112222112111112121111111111111111111111", "positions_angstrom": [[3.092, 1.121, 7.5], [0.244, 8.662, 11.301], [5.094, 5.949, 10.015], [6.175, 9.128, 10.902], [2.183, 6.984, 5.709], [3.866, 6.94, 7.749], [1.855, 2.134, 9.615], [10.172, 8.272, 9.825], [2.95, 0.628, 11.565], [9.058, 6.115, 8.418], [2.934, 9.691, 10.64], [5.565, 9.463, 7.341], [1.804, 0.98, 8.465], [0.015, 5.914, 10.416], [3.583, 2.873, 5.686], [0.832, 9.074, 6.347], [8.663, 1.068, 10.239], [8.568, 6.41, 6.908], [2.148, 10.096, 9.276], [7.041, 9.083, 7.903], [3.903, 4.361, 7.983], [8.204, 5.875, 14.65], [1.005, 6.893, 8.02], [4.42, 4.039, 6.469], [9.868, 6.897, 6.018], [5.924, 7.688, 11.857], [5.792, 1.848, 11.006], [9.535, 0.22, 5.339], [8.294, 2.97, 7.968], [8.678, 0.762, 13.165], [4.42, 9.111, 10.542], [8.001, 0.454, 5.872], [0.483, 0.132, 6.074], [3.167, 1.306, 5.895], [6.786, 10.088, 5.134], [8.024, 4.979, 6.285], [2.559, 4.937, 11.335], [5.856, 5.159, 12.611], [10.126, 4.623, 11.256], [7.524, 7.674, 7.149], [7.779, 2.079, 5.693], [0.487, 0.898, 7.521], [6.825, 8.81, 9.448], [8.981, 4.779, 12.364], [7.997, 10.326, 7.401], [5.934, 3.531, 6.675], [3.774, 6.914, 6.105], [8.382, 2.566, 9.614], [3.074, 2.052, 10.697], [1.901, 8.662, 11.386], [7.532, 3.424, 6.617], [3.121, 3.419, 11.544], [3.947, 5.738, 8.856], [5.308, 9.598, 5.744], [4.627, 8.132, 5.393], [0.841, 7.464, 6.496], [4.285, 0.281, 5.327], [6.92, 2.81, 10.334], [4.524, 1.953, 9.99], [10.383, 10.232, 11.546], [8.785, 0.195, 11.67], [4.343, 5.45, 5.641], [10.323, 6.816, 9.128], [5.122, 6.23, 11.658], [9.6, 3.479, 10.242], [2.942, 6.4, 17.986], [1.092, 4.628, 12.075], [2.601, 5.458, 9.804], [6.046, 0.269, 11.294], [1.712, 0.873, 5.262], [8.698, 4.496, 13.932], [3.504, 6.004, 12.14], [3.754, 3.246, 21.86], [4.612, 5.112, 16.984], [10.146, 4.977, 20.005], [8.954, 8.493, 23.814], [10.478, 7.82, 17.009], [10.251, 3.242, 23.442], [2.34, 8.494, 22.341], [5.003, 3.242, 23.444], [6.475, 10.242, 22.052], [3.599, 1.497, 16.452], [5.007, 5.131, 19.065], [9.003, 6.741, 21.856], [8.534, 10.348, 19.369], [8.954, 1.495, 23.814], [10.251, 6.741, 23.442], [10.252, 10.241, 23.443], [7.588, 1.492, 22.338], [1.186, 5.365, 18.764], [7.984, 8.503, 20.164], [3.146, 2.987, 19.517], [4.713, 6.891, 16.092], [9.003, 10.241, 21.857], [3.705, 8.495, 23.817], [5.548, 3.638, 13.974], [0.385, 5.536, 16.88], [3.705, 4.999, 23.818], [2.339, 4.995, 22.342], [4.006, 6.768, 19.704], [1.14, 3.266, 18.887], [0.895, 4.992, 23.864], [3.705, 1.495, 23.817], [8.954, 4.994, 23.815], [1.226, 6.744, 22.053], [2.617, 4.982, 20.228], [9.005, 3.242, 21.856], [6.148, 8.491, 23.862], [9.583, 8.871, 15.435], [6.476, 3.242, 22.053], [10.333, 0.947, 19.647], [5.002, 10.241, 23.443], [3.384, 8.345, 16.142], [4.923, 2.007, 19.317], [6.147, 1.492, 23.865], [1.46, 7.383, 15.353], [1.225, 3.242, 22.055], [1.226, 10.244, 22.054], [7.589, 4.992, 22.339], [7.836, 1.66, 20.218], [2.338, 1.494, 22.342], [8.865, 6.666, 19.721], [7.541, 0.299, 17.738], [7.588, 8.493, 22.339], [1.321, 10.111, 19.018], [7.592, 5.126, 20.213], [6.412, 4.281, 16.954], [3.754, 10.244, 21.858], [5.002, 6.742, 23.442], [6.475, 6.742, 22.052], [3.754, 6.745, 21.858], [1.724, 8.984, 17.256], [3.198, 8.978, 14.227], [0.896, 8.493, 23.866], [4.017, 4.408, 15.015], [2.462, 1.301, 20.332], [9.807, 2.927, 19.829], [2.52, 1.126, 14.905], [8.63, 6.782, 17.679], [0.896, 1.492, 23.866], [5.315, 1.871, 15.194], [6.147, 4.991, 23.864], [6.495, 9.731, 14.378], [4.388, 10.094, 16.327], [10.253, 7.944, 12.661], [0.967, 9.596, 14.155], [9.988, 9.441, 18.251], [5.031, 8.333, 19.327], [10.013, 4.058, 14.765], [5.339, 2.271, 12.521], [8.595, 4.871, 16.706], [2.742, 0.702, 18.076], [0.303, 7.168, 19.039], [7.856, 9.29, 11.61], [8.713, 3.293, 18.232], [4.379, 10.344, 19.732], [3.408, 3.416, 17.444], [7.58, 0.812, 15.555], [4.588, 0.121, 13.874], [1.584, 5.192, 14.896], [6.619, 3.414, 19.167], [7.536, 3.406, 14.315], [2.456, 8.802, 20.102], [7.976, 8.052, 13.751]]}, "structure_after_r2SCAN": {"cell_angstrom": [10.5, 10.5, 29.0], "elements": "O Si O Si O O O O O O Si O Si O O O O Si O Si O O O Si O O Si O O O O Si Si Si O O Si O Si O O O O O O O Si Si Si O Si O Si Si O Si O O O O Si O Si Si O O O O O O Si O O Hf O O Hf Hf Hf Hf O Hf O O Hf O Hf Hf Hf Hf O Hf O O O Hf O O Hf Hf O O O O O O O O O O O Hf Hf O O O O O Hf O Hf Hf O Hf Hf O O O Hf O O O O O O O Hf O O O O O O O O La O O O O Dy O O O O Dy O La Dy La Dy O O La", "tags": "01110011101001001010010001100110000011100011000111010000011110111111101121121222211212222111122112211222212212121121222121121112222112111112121111111111111111111111", "positions_angstrom": [[3.092, 1.121, 7.5], [0.319, 8.548, 11.369], [5.11, 6.065, 9.954], [6.13, 9.292, 10.877], [2.183, 6.984, 5.709], [3.866, 6.94, 7.749], [1.921, 2.188, 9.551], [10.192, 8.235, 9.884], [2.938, 0.723, 11.502], [9.058, 6.115, 8.418], [2.938, 9.756, 10.628], [5.565, 9.463, 7.341], [1.804, 0.98, 8.465], [0.13, 5.842, 10.31], [3.583, 2.873, 5.686], [0.832, 9.074, 6.347], [8.809, 1.014, 10.03], [8.568, 6.41, 6.908], [2.095, 10.109, 9.281], [7.041, 9.083, 7.903], [3.903, 4.361, 7.983], [8.06, 6.199, 14.246], [1.005, 6.893, 8.02], [4.42, 4.039, 6.469], [9.868, 6.897, 6.018], [5.873, 7.888, 11.822], [5.877, 2.013, 11.058], [9.535, 0.22, 5.339], [8.294, 2.97, 7.968], [8.842, 1.185, 12.849], [4.438, 9.272, 10.414], [8.001, 0.454, 5.872], [0.483, 0.132, 6.074], [3.167, 1.306, 5.895], [6.786, 10.088, 5.134], [8.024, 4.979, 6.285], [2.618, 4.97, 11.318], [5.968, 5.352, 12.431], [10.22, 4.581, 11.163], [7.524, 7.674, 7.149], [7.779, 2.079, 5.693], [0.487, 0.898, 7.521], [6.845, 8.916, 9.46], [8.994, 4.788, 12.151], [7.997, 10.326, 7.401], [5.934, 3.531, 6.675], [3.774, 6.914, 6.105], [8.494, 2.551, 9.566], [3.143, 2.131, 10.628], [1.976, 8.67, 11.379], [7.532, 3.424, 6.617], [3.185, 3.47, 11.506], [3.947, 5.738, 8.856], [5.308, 9.598, 5.744], [4.627, 8.132, 5.393], [0.841, 7.464, 6.496], [4.285, 0.281, 5.327], [7.081, 2.816, 10.337], [4.627, 2.066, 9.996], [10.408, 10.125, 11.604], [8.88, 0.308, 11.53], [4.343, 5.45, 5.641], [10.329, 6.816, 9.121], [5.144, 6.404, 11.58], [9.763, 3.404, 10.156], [2.886, 7.378, 17.533], [1.152, 4.668, 12.041], [2.623, 5.46, 9.784], [5.99, 0.405, 11.396], [1.712, 0.873, 5.262], [8.759, 4.807, 13.736], [3.521, 6.122, 12.07], [3.715, 4.224, 21.393], [4.551, 5.855, 16.498], [10.006, 5.934, 19.454], [8.916, 9.47, 23.348], [10.44, 8.776, 16.64], [10.213, 4.219, 22.976], [2.301, 9.471, 21.875], [4.965, 4.219, 22.977], [6.436, 11.219, 21.585], [3.558, 2.311, 16.097], [4.892, 5.902, 18.605], [8.965, 7.718, 21.39], [8.491, 11.289, 19.046], [8.915, 2.472, 23.347], [10.212, 7.718, 22.975], [10.214, 11.218, 22.976], [7.55, 2.469, 21.872], [1.113, 6.341, 18.326], [7.902, 9.445, 19.734], [3.133, 3.971, 19.114], [4.62, 7.598, 15.572], [8.965, 11.218, 21.39], [3.667, 9.472, 23.351], [5.728, 4.082, 14.001], [0.316, 6.534, 16.453], [3.666, 5.976, 23.352], [2.3, 5.972, 21.876], [3.998, 7.634, 19.25], [1.105, 4.261, 18.469], [0.857, 5.969, 23.398], [3.666, 2.472, 23.35], [8.916, 5.971, 23.348], [1.188, 7.721, 21.587], [2.544, 5.991, 19.777], [8.966, 4.22, 21.389], [6.109, 9.468, 23.396], [9.52, 9.76, 15.073], [6.438, 4.219, 21.587], [10.299, 1.906, 19.251], [4.964, 11.218, 22.977], [3.323, 9.066, 15.931], [4.878, 2.901, 18.919], [6.108, 2.469, 23.398], [1.401, 8.359, 15.06], [1.187, 4.22, 21.588], [1.187, 11.221, 21.588], [7.551, 5.969, 21.872], [7.811, 2.64, 19.806], [2.3, 2.471, 21.876], [8.743, 7.619, 19.248], [7.32, 1.182, 17.553], [7.55, 9.47, 21.872], [1.266, 11.047, 18.648], [7.484, 6.074, 19.715], [6.35, 5.044, 16.389], [3.715, 11.22, 21.392], [4.964, 7.718, 22.976], [6.436, 7.719, 21.585], [3.716, 7.722, 21.392], [1.638, 9.926, 16.911], [3.246, 9.665, 13.965], [0.858, 9.47, 23.4], [4.057, 4.932, 14.691], [2.397, 2.289, 19.878], [9.784, 3.864, 19.397], [2.454, 1.86, 14.578], [8.535, 7.709, 17.192], [0.858, 2.469, 23.4], [5.382, 2.408, 15.115], [6.108, 5.968, 23.398], [6.652, 10.214, 14.347], [4.283, 10.814, 16.072], [10.376, 7.677, 12.643], [1.132, 10.554, 13.858], [9.875, 10.469, 17.794], [4.964, 9.187, 18.756], [10.114, 4.747, 14.601], [5.507, 2.578, 12.527], [8.648, 5.695, 16.377], [2.73, 1.538, 17.707], [0.204, 8.16, 18.65], [7.871, 9.474, 11.58], [8.666, 4.085, 17.787], [4.348, 11.238, 19.24], [3.348, 4.213, 17.067], [7.899, 1.286, 15.398], [4.814, 0.63, 13.794], [1.414, 6.257, 14.296], [6.578, 4.253, 18.712], [7.747, 3.651, 14.266], [2.441, 9.749, 19.68], [7.983, 8.482, 13.738]]}, "notes_on_the_results": {"known_limit": "Where our DFT code holds a lanthanide's 4f shell in the core, it uses pslibrary's PAW files with an added f projector. That projector was set by agreement with VASP, so a repeat in VASP isn't wholly independent. "}, "run_times": ["melt and quench of 2 cells with the learned potential PET-MAD, 64 runs (164 atoms): 2,774 to 5,912 s each on 4 vCPUs (AMD EPYC, Intel Xeon).", "r²SCAN relaxation in our DFT code, 128 runs (164 atoms): 111 to 2,070 s each on 16 vCPUs (AMD EPYC, Intel Xeon).", "HSE06 single point in our DFT code, 4 runs (164 atoms): 469 to 1,177 s each on 16 vCPUs (AMD EPYC, Intel Xeon)."]}